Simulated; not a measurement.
{"formula": "K6Tl2Sb3", "space_group": "C2/c", "property": "Mössbauer parameters", "of": {"nucleus": "121Sb"}, "method": {"name": "r²SCAN+rVV10", "program": "dft", "known_error": "In our tests its isomer shifts missed 16 measured ones by 0.5 mm/s on average, and its quadrupole couplings missed 83 measured ones of various elements, three of them Sb's, by 10% in the median."}, "notes": ["The parameters are for atoms at rest. Velocities are for the γ ray of 37.13 keV. The coupling is eQVzz, for the ground level's tabulated quadrupole moment Q of −543 mb (Stone, IAEA, INDC(NDS)-0833, 2021). A site's number counts its element's sites in the structure's order.", "The isomer shift is against InSb, from the density at the nucleus by a straight line that is fitted to the measured shifts of 16 sites. In our tests that line put InSb itself at +0.47 mm/s, and not at zero. How well it ranks similar crystals hasn't been tested.", "Spin–orbit coupling is left out, which can move the gradients at and beside Tl and Sb. In our tests it moved some heavy elements' by next to nothing, and Bi's in Bi₂Se₃ by over half.", "Where the asymmetry is near 1, the signs and Vzz's axis say little."], "caution": "The crystal's structure or ground state is in some doubt; see the notes after the results.", "values": {"sites": {"Sb1": {"isomer_shift_mm_per_s": 0.27, "quadrupole_coupling_mm_per_s": -14.33, "Vzz_1e21_V_per_m2": 32.7, "asymmetry": 0.3, "Vzz_axis": "towards a neighbouring Tl"}, "Sb2": {"isomer_shift_mm_per_s": 0.44, "quadrupole_coupling_mm_per_s": -8.67, "Vzz_1e21_V_per_m2": 19.8, "asymmetry": 0.96, "Vzz_axis": "towards a neighbouring Tl"}, "Sb3": {"isomer_shift_mm_per_s": 0.44, "quadrupole_coupling_mm_per_s": 9.78, "Vzz_1e21_V_per_m2": -22.3, "asymmetry": 0.8, "Vzz_axis": "at 89° to its shortest bond (to Tl)"}}, "mean_isomer_shift_mm_per_s": 0.38}, "structure": {"cell": {"a": 9.911, "b": 16.998, "c": 19.651, "beta": 104.18}, "sites": [["K", "4e", 0, 0.0244, 0.25], ["K", "4e", 0, 0.7982, 0.25], ["K", "8f", 0.0328, 0.0944, 0.4452], ["K", "8f", 0.0558, 0.2726, 0.9462], ["K", "8f", 0.0891, 0.4252, 0.4466], ["K", "8f", 0.1675, 0.2445, 0.3217], ["K", "8f", 0.171, 0.4159, 0.8234], ["Tl", "8f", 0.1455, 0.4146, 0.2275], ["Tl", "8f", 0.2104, 0.0849, 0.9317], ["Sb", "8f", 0.1215, 0.0889, 0.6304], ["Sb", "8f", 0.1579, 0.2709, 0.1351], ["Sb", "8f", 0.1667, 0.4386, 0.6382]], "relaxed_in": "r²SCAN+rVV10", "starting_structure": "a measured one from the Crystallography Open Database"}, "ground_state": {"method": "r²SCAN+rVV10", "program": "dft", "energy_above_hull_meV_per_atom": 0, "magnetic_order": "none"}, "notes_on_the_results": {"notes": ["By Löwdin's projections, Sb1's valence shell holds 1.68 s and 4.27 p electrons, of which the p orbital along the axis of Vzz holds 1.09 electrons, and the two across it 1.59 each on average; Sb2's valence shell holds 1.68 s and 4.26 p electrons, of which the p orbital along the axis of Vzz holds 1.23 electrons, and the two across it 1.51 each on average; Sb3's valence shell holds 1.68 s and 4.26 p electrons, of which the p orbital along the axis of Vzz holds 1.64 electrons, and the two across it 1.31 each on average. These counts move charge from anions to cations, so they compare only between sites with like neighbours, and to about 0.03 electron. In our tests such counts followed large changes of a gradient, but not always those of about 10%. In a few test crystals an s electron was worth about −19 mm/s of shift, and a p electron +1.", "The remaining notes are on the crystal's structure and ground state.", "The ground state's band edges weren't searched for again with spin–orbit coupling, so its gap with that may be too wide.", "In r²SCAN+rVV10, a gap as narrow as this crystal's is often half the real one, or less."]}, "run_times": {"this_property": ["r²SCAN+rVV10 single point with electric field gradients (44 atoms, 32 k-points): 56 s on 16 vCPUs (AMD EPYC).", "r²SCAN+rVV10 single point (44 atoms, 32 k-points): 92 s on 16 vCPUs (AMD EPYC).", "Together these used 39 vCPU-minutes."]}}